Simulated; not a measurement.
{"formula": "NaAuSe2", "space_group": "P2_1/c", "property": "band gap under pressure", "method": {"name": "r²SCAN, from cells of slightly less and more volume with the shape and atoms relaxed, at 0 K", "program": "dft", "known_error": "In our tests of r²SCAN on nine mostly stiff crystals without moments, the gap's dE/d ln V was on average 1.0 eV from the measured one and its dE/dP 7 meV per GPa, though a soft crystal's error per GPa can be many times that."}, "notes": ["The slopes leave out spin–orbit coupling, which can change them.", "The remaining notes are on the crystal's structure and ground state.", "The gap in r²SCAN is typically 20 to 30% too narrow, by our tests."], "caution": "Some of these results are doubtful; see the notes after them.", "values": {"gap_slope_with_pressure_meV_per_GPa": -6.7, "gap_slope_with_log_volume_eV": 0.19, "least_direct_gap_slope_with_log_volume_eV": 0.83, "hydrostatic_bulk_modulus_GPa": 28.3}, "structure": {"cell": {"a": 7.006, "b": 8.467, "c": 6.78, "beta": 104.84}, "sites": [["Na", "4e", 0.23, 0.1317, 0.012], ["Au", "4e", 0.2831, 0.6311, 0.9937], ["Se", "4e", 0.0855, 0.6695, 0.253], ["Se", "4e", 0.4811, 0.0765, 0.7138]], "relaxed_in": "r²SCAN", "starting_structure": "a measured one from the Crystallography Open Database"}, "ground_state": {"method": "r²SCAN", "program": "dft", "energy_above_hull_meV_per_atom": 0, "band_gap_eV": 1.13, "band_gap_with_spin_orbit_eV": 1.11, "magnetic_order": "none"}, "notes_on_the_results": {"notes": ["With 2% less and more volume (steps of 0.02 in ln V), and the shape and atoms relaxed, the pressure changes by +0.60 and −0.54 GPa, which is a bulk modulus of 28.3 GPa. Each 1% of volume changes a by 0.28%, b by 0.45% and c by 0.23%, and the angles too.", "The r²SCAN gap changes by −4 meV when squeezed and by +4 meV when stretched, so dE/d ln V is 0.19 eV and dE/dP is −6.7 meV per GPa.", "The least direct gap changes by −18 meV when squeezed and by +15 meV when stretched, so its dE/d ln V is 0.83 eV and its dE/dP is −29.2 meV per GPa.", "A slope of under 1 eV in the volume is within the method's error, so even its sign is unsure.", "The remaining notes are on the crystal's structure and ground state.", "Learned potentials relaxed some other structures of this formula and put them higher, and DFT didn't calculate them, so one may still be lower."]}, "run_times": {"this_property": ["r²SCAN relaxation in a fixed cell, 9 runs (16 atoms, 120 k-points): from 14 s (3 steps) to 40 s (5 steps) on 16 vCPUs (AMD EPYC), summing to 3.9 min.", "r²SCAN single point with band energies, 3 runs (16 atoms): from 11 s (24 k-points, bands at 42 k-points) to 12 s (36 k-points, bands at 42 k-points) on 16 vCPUs (AMD EPYC), summing to 35 s.", "Together these used 71 vCPU-minutes."]}}